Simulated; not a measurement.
{"formula": "Ag2Zn2Al", "space_group": "C2/c", "property": "optical response and colour of a metal", "method": {"name": "r²SCAN", "program": "dft", "known_error": "In our tests on 21 metals, its reflectance near 633 nm missed the measured one by 4 percentage points in the median, but by 19 to 28 in copper, TiN and AuAl₂, and in an earlier test by 38 in VN."}, "notes": ["The spectrum is that of independent particles, without local fields or spin–orbit coupling. The free electrons' damping isn't calculated, but taken as 0.1 eV. The transitions between bands are smeared by 0.1 eV, and their lifetimes, which would smooth peaks and dips, are left out.", "A reflectance is a flat surface's at normal incidence, and the colour is that of its mirror reflection in daylight. They and ε are means over polarisations. The film is free-standing and has that mean ε, and the sunlight is AM1.5G. The sphere is far smaller than the wavelength, and a value for a range is a mean over photon energy. The dip is the lowest clear local minimum from 390 to 750 nm, and its place is only rough.", "r²SCAN puts the filled d bands of Ag too high, so any transitions from them begin too low, in a true metal by some tenths of an eV.", "The lowest plasmon is taken as the first energy at which ε₁ rises through zero with an ε₂ under 2, or under 5 if that zero is sharp. The strongest peak of energy loss can lie far higher. Over 8 eV ε₁ often grazes zero, so the plasmon can be many eV wide, and another zero could have counted. Its energy hasn't been tested against measurement."], "values": {"unscreened_plasma_energy_of_free_electrons_eV": 7.91, "least_unscreened_plasma_energy_over_polarisations_eV": 7.7, "polarisation_of_plasmon_and_onset": "none, as they are those of the mean ε", "lowest_plasmon_eV": 12.21, "interband_onset_eV": null, "reflectance_percent": {"450 nm": 71, "550 nm": 65, "633 nm": 61, "650 nm": 60}, "permittivity_at_633_nm": {"ε1": -2.2, "ε2": 28}, "dip_in_reflectance": {"wavelength_nm": 740, "reflectance_percent": 56}, "interband_ε2": {"0.5 eV": 22, "0.75 eV": 14, "1 eV": 10, "1.25 eV": 10, "1.5 eV": 16, "2 eV": 28, "3 eV": 16, "5 eV": 2.7}, "plasmonic_quality_−ε1/ε2_at_633_nm": 0.08, "colour_CIELAB": {"L*": 84, "a*": -1, "b*": -5, "C*": 5}, "sunlight_absorbed_by_an_opaque_piece_percent": 28, "daylight_through_a_10_nm_film_percent": 14, "width_of_hyperbolic_range_eV": 0.0, "absorption_of_a_small_sphere_in_water_um2_per_um3": {"400 to 700 nm": 9.4, "700 to 1350 nm": 5.3}, "mean_interband_ε2_from_800_to_2500_nm": 13}, "structure": {"cell": {"a": 9.313, "b": 4.969, "c": 7.191, "beta": 110.77}, "sites": [["Ag", "8f", 0.1943, 0.1581, 0.1491], ["Zn", "8f", 0.1011, 0.3396, 0.4511], ["Al", "4e", 0, 0.8266, 0.25]], "relaxed_in": "r²SCAN", "starting_structure": "a calculated one from the Alexandria database"}, "ground_state": {"method": "r²SCAN", "program": "dft", "energy_above_hull_meV_per_atom": 13, "magnetic_order": "none"}, "notes_on_the_results": {"notes": ["The free electrons' plasma energy is 7.91 eV (8.2 nearly perpendicular to the ab plane, 7.8 at 9° from a and 7.7 along b). With the transitions between bands, the lowest plasmon lies at 12.21 eV, where the mean ε₁ rises through zero and ε₂, with the free electrons' part, is 1.2.", "Up to 8 eV, the mean ε₂ of the transitions between bands has a local peak of 29 at 2.2 eV. It is already over 1 at 0.3 eV, the lowest energy that is looked at, so no onset is given. A clear window, in which it stays under 1 just above the plasmon, is looked for only where the plasmon lies under 5 eV.", "At 633 nm, by axis, ε is −7.0 + 28i at 17° from c, −2.2 + 29i along b and 2.6 + 27i at 37° from a. Depending on the polarisation, the reflectance runs from 57 to 64%, a contrast of 6 points by the unrounded values.", "Between 0.5 and 5 eV, a small sphere of it in water absorbs with its most prominent peak at 1.56 eV, where its cross-section for each volume is 9.3 μm² per μm³ and ε is −6.5 + 12i for the polarisation that absorbs most. By 5 eV that cross-section has risen further, to 183. The sphere's plasmon needs ε₁ near −3.5 and a small ε₂.", "From 1.68 eV to 2.05 eV, ε₁ is negative for one polarisation and positive for another. But to count as hyperbolic it has to be larger in size than ε₂ in both, and no such range is 0.05 eV wide. Within that stretch it comes nearest at 1.80 eV, where ε is −6.0 + 28i at 13° from c and 3.9 + 21i at 34° from a."]}, "run_times": {"this_property": ["r²SCAN single point with independent-particle optics (10 atoms, 400 k-points, 48 empty bands, k·p interpolation between the k-points): 10 min on 16 vCPUs (AMD EPYC)."]}}